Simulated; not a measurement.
{"material": "amorphous La₂O₃", "defect": "N in place of O", "method": "These results are calculated by density functional theory, in the hybrid HSE06 unless a key names another functional. The film is modelled by 6 periodic cells, with no surface, which were chosen from 9 for a low energy and a wide gap. First the learned potential PET-MAD-S 1.6 quenched them from the melt at about 400 K/ps, with springs to keep hot anions from pairing. r²SCAN then aged each by keeping whichever of over 100 local disturbances lowered it, and r²SCAN+rVV10 relaxed it to zero stress. Plain r²SCAN then relaxed its atoms once more. Each site is a random O atom of a cell. The film only relaxes about the defect, and isn't melted or annealed with it, so an impurity that was there during growth may be bonded otherwise. Our plane-wave PAW DFT code relaxed each charge at fixed volume and spin, first in r²SCAN (500 eV) from distorted starts and from the neighbouring charges' structures, and then in HSE06 (450 eV) from the best of those, at Γ. Spin–orbit coupling and zero-point motion are left out. Charged cells have Kumagai and Oba's correction, and vertical levels that of Gake et al., both in our own code, with the film's dielectric constants from perturbation theory in r²SCAN, at Γ in one to three of its cells.", "known_error": "In our tests, mostly on vacancies, H and main-group guests in oxides and nitrides, a site's thermodynamic level in HSE06 moved by 0.05 eV in VASP at the same structures (root mean square), by 0.2 in a cell four times as large, and by 0.2 with 60% more starts, which moved a mean of six sites by 0.1. Most hardly moved, and a few by 1 eV or more. Those starts moved HSE06's vertical levels by 0.4 eV, and formation energies in both HSE06 and r²SCAN by 0.2, apart from two sites in Si₃N₄. Where we compared them, HSE06's gaps of such cells lay from about 1.5 eV under measured ones (SiO₂ and AlN) to about 1 over (Nb₂O₅), so whether a level near an edge is in a real film's gap isn't settled.", "check_against_measurements": "In HSE06, eleven vertical levels in amorphous oxides were 0.9 eV from measured absorption, photoemission and detrapping energies (root mean square), which misses our bar of 0.6, though an absorption also has the attraction that these leave out. The error in a change was 1.2 eV, against 2.1 for predicting none. HSE06's thermodynamic levels in two silicate glasses failed against redox potentials in melts: under 80% of pairs were in order, and changes were worse than predicting none. A melt compensates each charge and these cells don't, and the errors follow the defect's charge, by about 1 eV for each unit.", "definitions": "A level is the Fermi level at which two relaxed charges are equal in energy, whatever barrier lies between them. A vertical level keeps the atoms of its first charge, and has no attraction between electron and hole. Each method's edges are its own highest filled and lowest empty levels of the same cell with nothing added. They can be tail states, and they and the film's own traps can lie on the miscoordinated atoms that a fast quench leaves. U is the level at which a charge gains an electron less that at which it loses one. It is given only at sites where every carrier is on or beside the defect, so its mean needn't be the difference of the mean levels. A carrier counts as spread if under about half of it lies in a sphere of 15 atoms' volume. So small a cell can't hold a shallow, hydrogen-like state. A state with no unpaired electron is spin-restricted. Each method has its own state of each charge, which is the lowest that it found, except that one with a spread carrier has to be 0.7 eV lower to count, and one with a carrier trapped elsewhere 0.5 eV. Charges that weren't tried can be lower, as the film itself can trap further carriers. A bond is any contact within 0.45 Å of the covalent radii's sum that no third atom bridges at over 80°. Formation energies have the Fermi level at the method's own valence edge, and exchange atoms with N₂ molecules and O₂ molecules. They leave out what the glass itself gained, where undoing the defect shows a gain.", "charges_tried": ["+1", "0", "−1"], "sites": 6, "levels": [{"charges": "+1/0", "above_valence_edge_in_hse06_ev": {"mean": 2.62, "standard_deviation": 0.25, "sites": 6}, "below_conduction_edge_in_hse06_ev": {"mean": 2.14, "standard_deviation": 0.26, "sites": 6}, "above_valence_edge_by_site_in_hse06_ev": [2.45, 2.62, 2.26, 2.95, 2.8, 2.65], "above_valence_edge_in_r2scan_ev": {"mean": 1.71, "standard_deviation": 0.31, "sites": 6}}, {"charges": "0/−1", "above_valence_edge_in_hse06_ev": {"mean": 2.01, "standard_deviation": 0.26, "sites": 6}, "below_conduction_edge_in_hse06_ev": {"mean": 2.74, "standard_deviation": 0.36, "sites": 6}, "above_valence_edge_by_site_in_hse06_ev": [1.67, 1.89, 2.07, 1.97, 2.04, 2.45], "above_valence_edge_in_r2scan_ev": {"mean": 1.31, "standard_deviation": 0.27, "sites": 6}}, {"charges": "+1/−1", "above_valence_edge_in_hse06_ev": {"mean": 2.32, "standard_deviation": 0.19, "sites": 6}, "below_conduction_edge_in_hse06_ev": {"mean": 2.44, "standard_deviation": 0.27, "sites": 6}, "above_valence_edge_by_site_in_hse06_ev": [2.06, 2.26, 2.17, 2.46, 2.42, 2.55], "above_valence_edge_in_r2scan_ev": {"mean": 1.51, "standard_deviation": 0.26, "sites": 6}}], "vertical_levels": [{"from_charge": "0", "to_charge": "+1", "above_valence_edge_in_hse06_ev": {"mean": 0.32, "standard_deviation": 0.22, "sites": 6}, "below_conduction_edge_in_hse06_ev": {"mean": 4.43, "standard_deviation": 0.31, "sites": 6}, "above_valence_edge_by_site_in_hse06_ev": [0.02, 0.28, 0.24, 0.39, 0.33, 0.68]}, {"from_charge": "0", "to_charge": "−1", "above_valence_edge_in_hse06_ev": {"mean": 3.07, "standard_deviation": 0.31, "sites": 6}, "below_conduction_edge_in_hse06_ev": {"mean": 1.69, "standard_deviation": 0.41, "sites": 6}, "above_valence_edge_by_site_in_hse06_ev": [2.6, 3.04, 3.03, 3.07, 3.13, 3.56]}, {"from_charge": "−1", "to_charge": "0", "above_valence_edge_in_hse06_ev": {"mean": 0.99, "standard_deviation": 0.25, "sites": 6}, "below_conduction_edge_in_hse06_ev": {"mean": 3.76, "standard_deviation": 0.36, "sites": 6}, "above_valence_edge_by_site_in_hse06_ev": [0.75, 0.72, 1.13, 0.94, 1.02, 1.4]}], "u_by_charge_in_hse06_ev": {"0": {"mean": -0.61, "standard_deviation": 0.33, "sites": 6}}, "states_in_hse06": [{"charge": "+1", "sites_by_where_its_carriers_lie": {"on or beside the defect": 6}, "sites_where_it_is_the_lowest_of_the_charges_tried_somewhere_in_the_gap": 6, "sites_by_unpaired_electrons": {"0": 6}, "sites_with_a_new_bond_between_anions": {"N–O": 6}, "bonds_of_the_added_N": {"La": {"mean_number": 3.8, "mean_length_angstrom": 2.53}, "O": {"mean_number": 1.0, "mean_length_angstrom": 1.47}}, "formation_energy_in_hse06_ev": {"mean": 2.93, "standard_deviation": 0.27, "sites": 6}, "formation_energy_in_r2scan_ev": {"mean": 3.76, "standard_deviation": 0.4, "sites": 6}}, {"charge": "0", "sites_by_where_its_carriers_lie": {"on or beside the defect": 6}, "sites_where_it_is_the_lowest_of_the_charges_tried_somewhere_in_the_gap": 0, "sites_by_unpaired_electrons": {"1": 6}, "sites_by_element_with_most_spin": {"N": 6}, "spin_on_the_added_N_where_the_state_has_unpaired_electrons": {"mean": 0.83, "standard_deviation": 0.03, "sites": 6}, "bonds_of_the_added_N": {"La": {"mean_number": 4.2, "mean_length_angstrom": 2.53}}, "formation_energy_in_hse06_ev": {"mean": 5.55, "standard_deviation": 0.15, "sites": 6}, "formation_energy_in_r2scan_ev": {"mean": 5.47, "standard_deviation": 0.15, "sites": 6}}, {"charge": "−1", "sites_where_it_is_the_lowest_of_the_charges_tried_somewhere_in_the_gap": 6, "sites_by_unpaired_electrons": {"0": 6}, "bonds_of_the_added_N": {"La": {"mean_number": 4.0, "mean_length_angstrom": 2.4}}, "formation_energy_in_hse06_ev": {"mean": 7.57, "standard_deviation": 0.2, "sites": 6}, "formation_energy_in_r2scan_ev": {"mean": 6.78, "standard_deviation": 0.19, "sites": 6}}], "film": {"cells": 6, "atoms_in_a_cell": {"La": 42, "O": 63}, "atoms_of_all_its_cells_by_number_of_bonds_in_r2scan": {"La": {"5": 21, "6": 139, "7": 86, "8": 6}, "O": {"3": 15, "4": 277, "5": 82, "6": 4}}, "density_in_r2scan_rvv10_g_per_cm3": 6.2, "static_dielectric_constant_in_r2scan": 27.33, "electronic_dielectric_constant_in_r2scan": 4.31, "gap_in_hse06_ev": 4.76, "gap_in_r2scan_ev": 3.74, "cells_found_to_trap_one_hole_stably_with_nothing_added_in_hse06": "6 of 6", "level_of_that_hole_above_valence_edge_in_hse06_ev": {"mean": 0.87, "standard_deviation": 0.08, "sites": 6}, "cells_found_to_trap_one_electron_stably_with_nothing_added_in_hse06": "6 of 6", "level_of_that_electron_above_valence_edge_in_hse06_ev": {"mean": 4.09, "standard_deviation": 0.18, "sites": 6}}, "run_times": ["a batch of r²SCAN relaxations in our DFT code, 101 runs (105 atoms): 15 to 866 s each on 16 vCPUs (AMD EPYC, Intel Xeon).", "a batch of HSE06 relaxations in our DFT code, 36 runs (2 to 105 atoms): 13 to 684 s each on 16 vCPUs (AMD EPYC).", "a batch of HSE06 single points in our DFT code, 6 runs (105 atoms): 305 to 584 s each on 16 vCPUs (AMD EPYC)."]}